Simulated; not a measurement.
{"formula": "NiCu3", "space_group": "Cmmm", "property": "relaxed structure and formation energy", "method": {"name": "r²SCAN", "program": "dft", "known_error": "On alloys and other crystals with few anions or none in our tests, it missed measured formation enthalpies by 0.05 eV per atom and volumes by 1.5% on average. Its competing phases and elements may have used one too. Put on one zero, their energies agreed within 0.13 meV per atom in nine of ten, but about one magnetic run in fifty ended in another state."}, "notes": ["A learned potential took the relaxation's first steps, and DFT finished it. No distortion of lower symmetry was looked for, except any that an order of spins or orbitals brings, so the crystal may be unstable against one.", "The hull is built from a list of measured and predicted phases of these elements, in the same method. Most of those were relaxed by a learned potential and then loosely by DFT, which in a few left the potential's cell as it was.", "In our tests the cohesive energies of 22 transition metals missed by 0.4 eV per atom on average, and a compound carries its elements' errors in proportion.", "The states at the Fermi level are averaged over about 0.1 eV.", "A label such as Cu1 counts that element's sites, in the structure's order.", "The formation energy is relative to ferromagnetic fcc Ni and fcc Cu."], "structure": {"cell": {"a": 5.038, "b": 7.007, "c": 2.521}, "sites": [["Ni", "2a", 0, 0, 0], ["Cu", "2b", 0.5, 0, 0], ["Cu", "4f", 0.25, 0.25, 0.5]], "relaxed_in": "r²SCAN", "before_relaxation": {"source": "a calculated one from the Alexandria database", "space_group": "Cmmm", "cell": {"a": 5.086, "b": 7.155, "c": 2.548}, "sites": [["Ni", "2a", 0, 0, 0], ["Cu", "2b", 0.5, 0, 0], ["Cu", "4f", 0.25, 0.25, 0.5]]}}, "values": {"formation_energy_eV_per_atom": 0.024, "energy_above_hull_meV_per_atom": 24, "cohesive_energy_eV_per_atom": 4.06, "band_gap_eV": 0.0, "states_at_fermi_level_per_eV_per_atom": 0.47, "unenhanced_sommerfeld_coefficient_mJ_per_K2_per_mol_of_atoms": 1.1, "density_g_per_cm3": 9.31, "volume_Å3_per_atom": 11.12, "magnetic_order": "none", "dimensions_of_bonding": 3, "is_polar": false, "nearest_neighbours_Å": {"Cu–Cu": 2.5, "Ni–Cu": 2.5}, "neighbours": {"Ni": "10 Cu (8 at 2.50 and 2 at 2.52 Å) and 2 Ni at 2.52 Å [cuboctahedron]", "Cu1": "10 Cu (8 at 2.50 and 2 at 2.52 Å) and 2 Ni at 2.52 Å [cuboctahedron]", "Cu2": "4 Ni at 2.50 Å and 8 Cu (4 at 2.50 and 4 at 2.52 Å) [cuboctahedron]"}, "lowest_mixture_of_other_formulas": [{"formula": "Cu", "share_of_atoms": 0.75}, {"formula": "Ni", "share_of_atoms": 0.25}], "energy_above_that_mixture_meV_per_atom": 24}, "measured": ["Measured on Cu0.75Ni0.25 (alloy, Fm-3m): band gap 0 eV (metallic, no gap)."], "notes_on_the_results": {"notes": ["Another structure of this formula, one built by analogy with a form of PdCu₃, in space group P4/mmm, lies 1 meV per atom above the crystal, which counts as a tie, and has nearly the same volume.", "No lower state came from starting with parallel or opposed spins."]}, "run_times": {"relaxation_and_ground_state": ["The learned potential PET-OMat, first guess at the structure, which DFT may not use (4 atoms): 6 s on 4 vCPUs (Intel Xeon).", "r²SCAN single point, 10 runs: from 6 s (4 atoms, 224 k-points, spin-polarised) to 25 s (8 atoms, 512 k-points, spin-polarised, light settings) on 4 vCPUs, summing to 2.1 min.", "r²SCAN single point, 2 runs (8 atoms, spin-polarised, light settings): 11 s (512 k-points) and 12 s (480 k-points) on 16 vCPUs (AMD EPYC).", "r²SCAN relaxation (4 atoms, 864 k-points, 6 steps): 8 s on 4 vCPUs (AMD EPYC).", "r²SCAN relaxation (4 atoms, 4,394 k-points, 6 steps): 13 s on 16 vCPUs (AMD EPYC).", "r²SCAN single point with band energies (4 atoms, 1,024 k-points, bands at 708 k-points): 19 s on 4 vCPUs (AMD EPYC).", "Together these used 20 vCPU-minutes."]}}